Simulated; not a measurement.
{"formula": "Ca6Co5O15", "space_group": "C2", "property": "band gap", "method": {"name": "HSE06, without phonons or spin–orbit coupling", "program": "dft", "known_error": "In our tests on 44 magnetic insulators of 3d metals, HSE06 missed the measured gap, mostly an edge of absorption, by 0.7 eV on average, and was usually too wide."}, "notes": ["The least direct gap is taken within one spin.", "HSE06's band edges were sought on its k-mesh, at points where the ground state's bands lie at or near their edges, and where its own levels pointed to a narrower gap. So a place that symmetry doesn't fix is usually taken from those bands, and is only rough.", "Excitations within a partly filled d shell can absorb light far below this gap.", "Coordinates of k are in the reciprocal axes of the conventional cell.", "The remaining notes are on the crystal's structure and ground state.", "r²SCAN+U can choose the wrong magnetic order, or give one to a crystal that really has none.", "With a U, an order of the d orbitals can distort a crystal far more than it really does."], "caution": "The crystal's structure or ground state is in some doubt; see the notes after the results.", "values": {"band_gap_eV": 2.57, "gap_type": "indirect", "valence_top_at": "near k = (0.35, 0.26, 0.36)", "conduction_bottom_at": "zone-boundary point k = (1, 0, 0)", "least_direct_gap_eV": 2.62, "least_direct_gap_at": "zone-boundary point k = (1, 0, 0)", "sizes_of_the_largest_moments_within_atomic_spheres_μB": {"Co": 0.97}}, "structure": {"cell": {"a": 9.75, "b": 9.067, "c": 6.657, "beta": 95.07}, "sites": [["Ca", "2a", 0, 0, 0], ["Ca", "2b", 0, 0.8336, 0.5], ["Ca", "4c", 0.1503, 0.2978, 0.809], ["Ca", "4c", 0.1806, 0.4646, 0.3554], ["Co", "2a", 0, 0.6395, 0], ["Co", "4c", 0.0994, 0.1443, 0.4], ["Co", "4c", 0.202, 0.6432, 0.8017], ["O", "2b", 0, 0.3052, 0.5], ["O", "4c", 0.0388, 0.5289, 0.7813], ["O", "4c", 0.0737, 0.7903, 0.8432], ["O", "4c", 0.08, 0.0628, 0.6605], ["O", "4c", 0.1224, 0.2378, 0.1479], ["O", "4c", 0.1917, 0.6127, 0.0712], ["O", "4c", 0.194, 0.9846, 0.2818], ["O", "4c", 0.2156, 0.7125, 0.5341]], "relaxed_in": "r²SCAN+U (U = 2.3 eV on Co)", "starting_structure": "a guess, made by putting other elements into another crystal's structure, and relaxing or resizing it with learned potentials"}, "ground_state": {"method": "r²SCAN+U", "program": "dft", "energy_above_hull_meV_per_atom": 35, "band_gap_eV": 1.39, "magnetic_order": "ferrimagnetic", "kind_of_order_is_decided_in_this_method": false}, "notes_on_the_results": {"notes": ["Both edges belong to the minority spin.", "The remaining notes are on the crystal's structure and ground state.", "The crystal's relaxation began in space group R32 with 26 atoms in the primitive cell, and didn't keep that symmetry.", "The magnetic order is undecided, since the lowest states are too close to rank with confidence."]}, "run_times": {"this_property": ["HSE06 single point with band energies (26 atoms, 30 k-points, bands at 7 k-points, spin-polarised): 2.1 min on 16 vCPUs (AMD EPYC)."]}}